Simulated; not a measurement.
{"formula": "Cu2AlBS4", "space_group": "I-4", "property": "point defect", "of": {"defect": "Ni on Cu's site", "site": ["Cu", "2c", 0, 0.5, 0.25]}, "method": {"name": "DD-RSH-CAM supercell at one k-point, with the atoms held where r²SCAN left them after a search in PBEsol, and corrected for its size", "program": "VASP 6.6.1, with our DFT code for the band gap and the permittivities, and pydefect 0.10.1 for the correction", "known_error": "Only four levels of V to Ni in semiconductors were checked, which were 0.5 eV from measured ones on average and up to 1.2."}, "notes": ["Where Ni has a partly filled d or f shell, its levels are less sure, since its structures and spins come from semilocal functionals, and a hybrid too can misplace such a shell.", "Only the nearest neighbours are listed, so longer bonds may be left out.", "The remaining notes are on the crystal's structure and ground state.", "r²SCAN puts Cu's and Ag's filled d levels too high, so such a compound's gap is typically 0.6 to 1.1 eV too narrow, and can close."], "values": {"host_band_gap_eV": 3.57, "stable_charges": [1, 0], "transition_levels": [{"charges": "+1/0", "above_valence_band_eV": 1.75, "below_conduction_band_eV": 1.83}]}, "structure": {"cell": {"a": 5.122, "c": 9.85}, "sites": [["Cu", "2a", 0, 0, 0], ["Cu", "2c", 0, 0.5, 0.25], ["Al", "2b", 0, 0, 0.5], ["B", "2d", 0, 0.5, 0.75], ["S", "8g", 0.2192, 0.2794, 0.6362]], "relaxed_in": "r²SCAN", "starting_structure": "a calculated one, made by putting other elements into a structure from the Materials Project or the Crystallography Open Database and relaxing it with the learned potential PET-OMat"}, "ground_state": {"method": "r²SCAN", "program": "our DFT code", "energy_above_hull_meV_per_atom": 12, "magnetic_order": "none"}, "notes_on_the_results": {"notes": ["Charges from +3 to −1 were calculated, in a supercell of 48 atoms whose images lie 9.5 Å apart. There, at one mean-value k-point, away from Γ, VASP relaxed 22 defect structures with PBEsol, and then, with r²SCAN, the best at each charge that the defect held. A relaxation stops, often at its first step in the second functional, once it is predicted to gain under 4 meV more in the first or 8 meV in the second, and that gain is counted. One that runs out of steps may have up to 50 meV left. The size correction (after Kumagai and Oba) uses a static permittivity of 8.5. Of two sites it is on the one that is lowest at a charge of +1, by 0.19 eV in PBEsol. Its other charges were started only there, and on another site its levels may differ.", "VASP then ran DD-RSH-CAM on three of the defect's structures and on the perfect cell, with the atoms held. Those are the states that were stable in r²SCAN or might become so, with any other spin that lay lowest in PBEsol but that neither of the two could hold, and the hybrid hasn't tested any other charge. The valence-band top is the perfect cell's highest level, moved by r²SCAN's step from its k-point to the true top, and the gap of 3.6 eV is DD-RSH-CAM's by our DFT code. DD-RSH-CAM's share of exact exchange falls from 100% at short range to 15% at long range, which is the inverse of the crystal's electronic permittivity, and is half way between at 0.4 Å. In our tests DD-RSH-CAM gives Cu₂O its measured gap, but makes those of CuCl, CuBr and CuI 0.5 to 0.8 eV too wide.", "As the Fermi level rises through the gap, the defect's charge goes from +1 to 0. (+1/0) lies 1.75 eV above the valence-band top and 1.83 eV below the conduction-band bottom. No negative state was found to be stable in the gap.", "Counting from the valence-band top, the study from r²SCAN's energies, in HSE06's gap of 3.0 eV, has (+1/0) at 0.69 eV; (0/−1) at 2.18 eV. That puts (+1/0) 2.31 eV and (0/−1) 0.82 eV below HSE06's conduction-band bottom.", "At a charge of +1, with two unpaired electrons and 93% of the atoms' spin on one Ni, it has 4 S at 2.27 to 2.36 Å, where Cu had 4 S at 2.32 Å. At a charge of 0, with one unpaired electron and 97% of the atoms' spin on one Ni, it has 4 S at 2.29 Å, where Cu had 4 S at 2.32 Å."]}, "run_times": {"this_property": ["Our DFT code, r²SCAN DFPT permittivity and Born charges with their ground state (8 atoms, 128 k-points, further k-points of its own for the field's response): 10 s on 16 vCPUs (AMD EPYC).", "Our DFT code, RPA@r²SCAN dielectric matrix at one q-point with its ground state (8 atoms, 9 k-points, 1,160 empty bands, 150 eV screening cutoff): 27 s on 16 vCPUs (AMD EPYC).", "Our DFT code, DD-RSH-CAM single point (8 atoms, 75 k-points): 25 s on 16 vCPUs (AMD EPYC).", "Our DFT code, DD-RSH-CAM's screened stand-in single point with band energies (8 atoms, 75 k-points, bands at 4 k-points): 46 s on 16 vCPUs (AMD EPYC).", "Our DFT code, r²SCAN single point (8 atoms, 75 k-points): 6 s on 4 vCPUs (AMD EPYC).", "Our DFT code, HSE06 single point with band energies (8 atoms, 75 k-points, bands at 4 k-points): 32 s on 16 vCPUs (AMD EPYC).", "Our DFT code, r²SCAN single point with band energies (8 atoms, 128 k-points, bands at 4 k-points): 6 s on 4 vCPUs (AMD EPYC).", "Our DFT code, r²SCAN DFPT Γ-point phonons, permittivity and Born charges with their ground state (8 atoms, 128 k-points, further k-points of its own for the field's response): 17 s on 16 vCPUs (AMD EPYC).", "pydefect, finite-size charge corrections, 23 runs: 2 to 3 s each on 4 vCPUs (AMD EPYC), summing to 56 s.", "Its runs, timed or not, include those on the perfect crystal, and the semilocal search for the defect's structures."]}}